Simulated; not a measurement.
{"formula": "FeRhPtZn", "space_group": "F-43m", "property": "Bader charges", "method": {"name": "r²SCAN, with Bader's analysis of the density", "program": "our DFT code", "known_error": "In our tests on over 100 crystals, our DFT code's and VASP's mean charges of an element differed by 0.01 e in the median, and by about 0.3 e at most, in perchlorates, where our DFT code's match a calculation with all the electrons."}, "notes": ["A Bader charge is not an oxidation state: in a salt it's usually smaller, and in an alloy it also counts how the atoms share the space.", "Our own script averages the atoms' charges, and gives any maximum of the density on a bond between two like atoms of a non-metal or metalloid to those atoms.", "Electrons between the atoms, as in an electride, count as an atom's unless the density has a maximum there.", "The values leave out spin–orbit coupling.", "The remaining notes are on the crystal's structure and ground state.", "r²SCAN puts the magnetic metals Cr, Fe and Co too low in energy beside many of their compounds, so one that has been made can seem unstable, most of all where that element is among its competing phases.", "r²SCAN can give a metal moments that are too large, or that the real one lacks, and can choose the wrong order."], "caution": "The crystal's structure or ground state is in some doubt; see the notes after the results.", "structure": {"cell": {"a": 6.028}, "sites": [["Fe", "4a", 0, 0, 0], ["Rh", "4c", 0.25, 0.25, 0.25], ["Pt", "4d", 0.75, 0.75, 0.75], ["Zn", "4b", 0.5, 0.5, 0.5]], "relaxed_in": "r²SCAN", "starting_structure": "a calculated one from the Alexandria database"}, "values": {"mean_charges_e": {"Fe": 0.84, "Rh": -0.44, "Pt": -0.94, "Zn": 0.54}, "mean_basin_volumes_Å3": {"Fe": 9.9, "Rh": 16.0, "Pt": 18.7, "Zn": 10.2}}, "ground_state": {"method": "r²SCAN", "program": "our DFT code", "energy_above_hull_meV_per_atom": 17, "magnetic_order": "ferromagnetic"}, "repeats": [{"of": "Bader's analysis", "report": ["The program critic2 divided VASP's r²SCAN density of our DFT code's structure among the atoms by Bader's method.", "Bader charges, in e, as each element's mean: Fe +0.83, Rh −0.43, Pt −0.94 and Zn +0.54."]}], "notes_on_the_results": {"notes": ["The remaining notes are on the crystal's structure and ground state.", "Spin–orbit coupling takes the ground state's density of states at the Fermi level from 0.83 to 0.65 per eV per atom. So large a change may come from a sharp peak, and is then unreliable."]}, "run_times": {"this_property": ["Our DFT code, r²SCAN single point with Bader charges (4 atoms, 16×16×16 k-mesh, spin-polarised): 54 s on 4 vCPUs (AMD EPYC)."]}}